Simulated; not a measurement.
{"formula": "BiCuOTe", "space_group": "P4/nmm", "property": "effective masses", "method": {"name": "r²SCAN without spin–orbit coupling or phonons, as the bare bands' conductivity masses, averaged over each edge's carriers at 300 K", "program": "The DFT code and BoltzTraP2 26.3.1", "known_error": "Our tests don't cover masses that fail their checks, or that are from a gap under 0.1 eV."}, "notes": ["Carrier masses, by BoltzTraP2 on the DFT code's bands in r²SCAN without spin–orbit coupling, whose gap is 0.06 eV. They are averaged over the carriers in all of a band edge's valleys at 300 K, with one relaxation time. Below, k is in the reciprocal axes of the conventional cell. The figures in these notes are only a guide, and aren't given as values.", "The remaining notes are on the crystal's structure and ground state.", "r²SCAN puts Cu's and Ag's filled d levels too high, so such a compound's gap is typically 0.6 to 1.1 eV too narrow, and can close."], "caution": "Some of these results are doubtful; see the notes after them.", "structure": {"origin_choice": 2, "cell": {"a": 4.026, "c": 9.644}, "sites": [["Bi", "2c", 0.25, 0.25, 0.3741], ["Cu", "2a", 0.75, 0.25, 0], ["O", "2b", 0.75, 0.25, 0.5], ["Te", "2c", 0.25, 0.25, 0.8219]], "relaxed_in": "r²SCAN", "starting_structure": "a calculated one from the Materials Project"}, "values": {"electron_mass_mₑ": null, "hole_mass_mₑ": null}, "ground_state": {"method": "r²SCAN", "program": "dft", "energy_above_hull_meV_per_atom": 24, "magnetic_order": "none"}, "notes_on_the_results": {"notes": ["Electrons, whose edge lies at M: 0.26 mₑ in the ab plane and 0.30 along c, with a harmonic mean of 0.27. Their density-of-states mass, with all bands and valleys, is 0.50 mₑ. Two bands meet at the edge.", "Holes, whose edge lies at a point near k = (0.33, 0, 0.5): 0.35 mₑ in the ab plane and 1.56 along c, with a harmonic mean of 0.47. Their density-of-states mass, with all bands and valleys, is 1.91 mₑ. At the edge's own wavevector, the next band lies 0.82 eV lower. Among the states within 0.1 eV of the edge, that vertical distance falls to about 0.28 eV.", "With a gap under 0.1 eV the masses are unsure, since a slight error in the levels could close it, or change a light mass greatly."]}, "run_times": {"this_property": ["r²SCAN single point with band energies, 2 runs (8 atoms, 294 k-points): 8 s (bands at 1 k-point) and 10 s (bands at 42 k-points) on 4 vCPUs (AMD EPYC).", "r²SCAN single point with band energies, 5 runs (8 atoms, 294 k-points): from 6 s to 11 s (both of those: bands at 320 k-points) on 16 vCPUs (AMD EPYC), summing to 39 s.", "BoltzTraP2, band interpolation and Boltzmann transport (8 atoms, 4 bands, 695 irreducible k-points): 22 s on 4 vCPUs (AMD EPYC).", "Together these used 13 vCPU-minutes."]}}